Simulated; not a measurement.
{"formula": "CaGe2", "space_group": "P6_3mc", "property": "phonon-limited electrical resistivity", "method": {"name": "An attempt at harmonic phonons and their coupling to the electrons by linear response in r²SCAN, without spin–orbit coupling, and then at the Boltzmann equation, whose result our own script scales to the converged plasma energy", "program": "dft"}, "notes": ["The DFT code relaxed the crystal again in r²SCAN, where its volume is the same. Linear response gave its harmonic phonons and their coupling to the electrons, on a mesh that stands for a supercell 12 Å wide. The electrons' smearing of 0.4 eV, with which the phonons were calculated, can hide a weak charge-density wave. For the sums over the Fermi surface, the phonons and their coupling were interpolated onto a much denser mesh."], "caution": "Some of these results are doubtful; see the notes after them.", "structure": {"cell": {"a": 4.001, "c": 10.151}, "sites": [["Ca", "2b", "1/3", "2/3", 0], ["Ge", "2a", 0, 0, 0.2077], ["Ge", "2b", "1/3", "2/3", 0.3123]], "relaxed_in": "r²SCAN", "starting_structure": "a calculated one from the Materials Project"}, "values": {"resistivity_300K_microohm_cm": null}, "ground_state": {"method": "r²SCAN", "program": "dft", "energy_above_hull_meV_per_atom": 0, "magnetic_order": "none"}, "notes_on_the_results": {"notes": ["No value is given. It is a semimetal or a poor metal, with a plasma energy of 1.5 eV in r²SCAN, whose few carriers depend too much on the functional and the mesh.", "The run's numbers follow all the same. They may be far off.", "By the Boltzmann equation, phonons give a perfect crystal 58.6 μΩ cm at 300 K, as the inverse of its mean conductivity. It is 59.7 in the plane of a and b, and 56.4 along c.", "Carriers, in r²SCAN: a plasma energy of 1.49 eV, 0.11 states per eV per atom at the Fermi level, and a root mean square speed of 0.43 × 10⁶ m/s. The plasma energy is a root mean square over directions. It is 1.53 in the plane of a and b, and 1.41 along c.", "Scattering: λ = 0.14, and λ_tr = 0.13 with each collision counted by how much it turns the current. Half of λ_tr comes from phonons under 19.0 meV. The lifetime, by Drude's formula, is 37.6 fs.", "In μΩ cm, the resistivity is 1207 λ_tr over the square of the plasma energy in eV, times 0.95 for how fully 300 K excites the phonons, and times 0.88 for the rest: the current favours the states that scatter least, and the bands change within kT of the Fermi level. With only the temperature and the phonons' excitation changed, as in Ziman's formula, it rises by 0.367% per K at 300 K, and falls to 8.63 μΩ cm at 77 K, where that formula errs high. Half of the resistivity at 77 K comes from phonons under 13.2 meV.", "The mean free path, weighted by the current, is 30.2 nm. A square wire 8 nm wide along the best of three directions at right angles would have 175 μΩ cm, if its walls scatter every electron diffusely. Wires in other directions may differ: in our two tests on cubic metals, they gave up to 7% more in NiAl, and about twice as much in ReO₃.", "By Drude's formula, the resistivity is scaled from the plasma energy on the Fermi surface's mesh to the converged one. The mean free path isn't scaled, and its change with the mesh isn't given. With an eighth of the points on the mesh for the Fermi surface, the resistivity comes out 5% lower, and changes by up to 6% along single directions, and the wire's differs by 2%. That is usually mostly the coarser mesh's own error, and no error bar. The full mesh's density of states is within 3% of the converged one. The phonons' own mesh wasn't refined. At q = (0.5, 0, 0) and q = (0.5, 0, 0.5) in the reciprocal axes of the cell that is given, where a distortion would double the primitive cell, the phonons are merely interpolated, so an instability there could be missed."], "on_the_method": {"known_error": "In our tests it gave 0.35 to 1.6 times the measured resistivities of 37 compounds, and typically 0.85 times. Those runs had passed the checks that this one failed."}}, "run_times": {"this_property": ["r²SCAN single point, 2 runs (6 atoms): 5 s (108 k-points) and 9 s (720 k-points) on 4 vCPUs (Intel Xeon).", "r²SCAN relaxation (6 atoms, 324 k-points, 2 steps): 9 s on 4 vCPUs (Intel Xeon).", "r²SCAN DFPT electron–phonon coupling with its ground state, Boltzmann resistivity and Eliashberg equations (6 atoms, 486 k-points, 18-point q-mesh, 9,216-point fine k- and q-mesh): 13 min on 60 vCPUs (Intel Xeon).", "Together these used 13 vCPU-hours."]}}